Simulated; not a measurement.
{"formula": "ScMg4Rh5", "space_group": "P4/mmm", "property": "orbital make-up of the electronic states", "method": {"name": "r²SCAN, with Löwdin's projections of the states", "program": "our DFT code", "known_error": "In our tests on 61 crystals, our DFT code and VASP agreed within 0.05 eV on a centre and 1 point on a share nine times in ten, but another choice of orbitals often changes a share by 10 to 60% of itself, and typically moves a centre by 0.1 eV, or by 0.3 for an early metal's d and 0.7 for a metal's p."}, "notes": ["Our DFT code projects the states on free atoms' orbitals, made orthogonal by Löwdin's method, and our own script averages over energy, so counts and shares are approximate.", "A shell's centre is the mean energy of the middle 80% of its filled states, over all its element's atoms, and its marks are the means around their 10% and 90% points. Its count includes its share of the bonds, so a formally empty shell has one too.", "Energies are from the Fermi level, and states are counted down to −12 eV, or −17 for Sc 3d. A shell may have gaps between its marks, so its centre is a mean and needn't be a level. Weight in a distant band can pull a mark far out, and the centre too.", "Densities of states are of both spins, and are converged to about 5%, except beside narrow peaks and in dips. Those at the Fermi level are averaged over about 0.1 eV, so beside a steep edge they take in its tail.", "The rest of the states lies in shells that aren't named, such as most elements' outer s, or in no orbital, as between the atoms. Most metals' empty p shells aren't projected on, so their neighbours' counts and shares take in part of that weight.", "The d shell of Sc is wide enough to take in part of the neighbours' states, so its weight in the filled states and at the Fermi level can be too high."], "values": {"filled_shells": {"Sc 3d": {"electrons_per_atom": 1.8, "centre_eV": -2.37, "lower_mark_eV": -3.8, "upper_mark_eV": -0.7}, "Rh 4d": {"electrons_per_atom": 8.8, "centre_eV": -1.92, "lower_mark_eV": -3.4, "upper_mark_eV": -0.6}}, "states_at_the_fermi_level_per_eV_per_atom": 0.43, "mean_states_per_eV_per_atom_in_ranges_from_the_fermi_level": {"−1.5 to 0 eV": 1.3, "−0.3 to 0 eV": 0.52, "0 to 0.3 eV": 0.4, "0 to 1.5 eV": 0.27}, "shares_at_the_fermi_level_percent": {"Rh 4d": 59, "Sc 3d": 7, "the rest": 34}, "states_at_the_fermi_level_per_eV_per_atom_of_its_element": {"Sc 3d": 0.29, "Rh 4d": 0.5}}, "structure": {"cell": {"a": 3.129, "c": 15.434}, "sites": [["Sc", "1a", 0, 0, 0], ["Mg", "2g", 0, 0, 0.2052], ["Mg", "2g", 0, 0, 0.4012], ["Rh", "1d", 0.5, 0.5, 0.5], ["Rh", "2h", 0.5, 0.5, 0.1021], ["Rh", "2h", 0.5, 0.5, 0.3015]], "relaxed_in": "r²SCAN", "starting_structure": "a calculated one from the Alexandria database"}, "ground_state": {"method": "r²SCAN", "program": "our DFT code", "energy_above_hull_meV_per_atom": 16, "magnetic_order": "none"}, "notes_on_the_results": {"notes": ["Within 1.5 eV of the Fermi level the density of states, per eV and atom and averaged over about 0.1 eV, is highest (1.81) at −1.10 eV. Within 1.5 eV of the Fermi level it is lowest (0.20) at +1.10 eV."]}, "run_times": {"this_property": ["Our DFT code, r²SCAN single point with density of states (10 atoms, 363 k-points, 2,205-point k-mesh for the density of states): 13 s on 16 vCPUs (AMD EPYC)."]}}